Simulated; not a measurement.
{"formula": "Ti3MnPd2Al3", "space_group": "P-62m", "property": "magnetocrystalline anisotropy and orbital moments", "method": {"name": "r²SCAN with spin–orbit coupling, in the projected form, by second variation, summed by tetrahedra, without the spins' canting", "program": "dft", "known_error": "On 20 ferromagnetic metals in our tests, given their measured structures and orders, it had the measured easy direction for 16 and the anisotropy constant within a factor of two for 10, but another order can reverse its sign. r²SCAN has no unique form for spins that can tilt. On 60 random magnets with small cells, in the DFT code but with smearing, older PAW data and coarser k-meshes, the spin–orbit part in its multicollinear form, which we trust less, differed from the projected form's by a median of 21%, and had the other sign for 6."}, "notes": ["In the calculated order, spins are opposed in all of the Mn–Ti pairs at 2.40 Å and in none of the Mn–Mn pairs at 2.91 Å. The real crystal's pattern can be another.", "The anisotropy is for 0 K, and includes the dipolar energy. We haven't tested the orbital moments against measurements."], "caution": "The crystal's structure or ground state is in some doubt; see the notes after the results.", "values": {"anisotropy_constant_MJ_per_m3": -0.29, "anisotropy_energy_meV_per_magnetic_atom": -0.062, "easy_plane_at_right_angles_to": "c", "direction_is_clear_of_the_k_point_error": true, "spin_magnetisation_T": 0.07, "orbital_moments_μB": {"spins along c": {"Mn": 0.002}, "spins along a": {"Mn": 0.002}}}, "structure": {"cell": {"a": 7.321, "c": 2.906}, "sites": [["Ti", "3f", 0.2612, 0, 0], ["Mn", "1b", 0, 0, 0.5], ["Pd", "2c", "1/3", "2/3", 0], ["Al", "3g", 0.6229, 0, 0.5]], "relaxed_in": "r²SCAN", "starting_structure": "a calculated one from the Alexandria database"}, "ground_state": {"method": "r²SCAN", "program": "dft", "energy_above_hull_meV_per_atom": 64, "magnetic_order": "ferrimagnetic", "kind_of_order_is_decided_in_this_method": false}, "notes_on_the_results": {"notes": ["Spin–orbit coupling is added to the collinear state by second variation. In r²SCAN the spin moments within atomic spheres are Ti 0.23, Mn −0.37, Pd 0.05 μB. The magnetic atoms are taken to be those of Ti and Mn.", "The spins lie in the plane at right angles to c. Along c they cost 0.062 meV per magnetic atom more, so K = −0.295 MJ/m³, to within about 0.042 from the k-points and how they are summed.", "In meV per magnetic atom, the energy along a less that along c is made of −0.048 from spin–orbit coupling in second variation with smearing, −0.014 from removing the smearing and +0.001 from the dipolar fields between the atoms (without a sample's shape). Half the change in each element's spin–orbit energy is Ti +0.003, Mn −0.001, Pd −0.051, Al +0.001. That splits what two elements cause together equally between them, and would add up to the first part if second order were exact.", "Orbital moments are means over a site's atoms, projected on orthogonalised (Löwdin) atomic orbitals, in second variation, and positive where parallel to the atom's spin.", "The anisotropy field 2|K|/M would be 11.1 T, but no field, magnetic hardness or energy product is given as a value where μ₀M is under 0.2 T.", "The dipolar part is summed over the spin density of the run without spin–orbit coupling. It leaves out each atom's field on itself, taking an atom to be all the points that lie nearest to it.", "In its projected form, r²SCAN sees the spin density only along the direction that is being tested, so a tilt of the spins away from that direction has no exchange field. Symmetry lets the spins cant when they lie along some of these directions. The projected form leaves out the energy of that canting, which can exceed the whole anisotropy, and reverse its sign.", "The finest k-mesh has 2,600 points. The directions' energies are summed on it by tetrahedra, which have no smearing but converge more slowly with the k-mesh. The density, the spin and orbital moments and the elements' shares have a Gaussian smearing of 0.1 eV. The PAW data and the cutoff, of 528 eV, are the defaults of the DFT code.", "The remaining notes are on the crystal's structure and ground state.", "The magnetic order is undecided, since the lowest states are too close to rank with confidence. DFT often gives a metal weak moments that the real one lacks, so this one's may not be real."]}, "run_times": {"this_property": ["r²SCAN single point (9 atoms, 325 k-points, spin-polarised): 37 s on 4 vCPUs (Intel Xeon).", "NumPy and SciPy, dipolar sum over the spin density: 5 s on 4 vCPUs (Intel Xeon).", "r²SCAN single point with force-theorem magnetic anisotropy, continued from the converged state (9 atoms, 325 k-points, 2,600-point k-mesh for the non-self-consistent bands, spin-polarised): 3.3 min on 4 vCPUs (Intel Xeon).", "Together these used 16 vCPU-minutes."]}}